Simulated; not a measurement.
{"formula": "La8SnBi4Te3", "space_group": "R-3m", "property": "Bader charges", "method": {"name": "r²SCAN+rVV10, with Bader's analysis of the density", "program": "our DFT code", "known_error": "In our tests on over 100 crystals, our DFT code's and VASP's mean charges of an element differed by 0.01 e in the median, and by about 0.3 e at most, in perchlorates, where our DFT code's match a calculation with all the electrons."}, "notes": ["A Bader charge is not an oxidation state: in a salt it's usually smaller, and in an alloy it also counts how the atoms share the space.", "Our own script averages the atoms' charges, and gives any maximum of the density on a bond between two like atoms of a non-metal or metalloid to those atoms.", "Electrons between the atoms, as in an electride, count as an atom's unless the density has a maximum there.", "The values leave out spin–orbit coupling."], "values": {"mean_charges_e": {"La": 1.54, "Sn": -1.78, "Bi": -1.59, "Te": -1.39}, "mean_basin_volumes_Å3": {"La": 25.1, "Sn": 45.9, "Bi": 46.5, "Te": 44.3}}, "structure": {"cell": {"a": 9.286, "c": 22.716}, "sites": [["La", "6c", 0, 0, 0.2486], ["La", "18h", 0.164, 0.836, 0.0829], ["Sn", "3a", 0, 0, 0], ["Bi", "3b", 0, 0, 0.5], ["Bi", "9d", 0.5, 0, 0.5], ["Te", "9e", 0.5, 0, 0]], "relaxed_in": "r²SCAN+rVV10", "starting_structure": "a calculated one from the Alexandria database"}, "ground_state": {"method": "r²SCAN+rVV10", "program": "our DFT code", "energy_above_hull_meV_per_atom": 7, "magnetic_order": "none"}, "run_times": {"this_property": ["Our DFT code, r²SCAN+rVV10 single point with Bader charges (16 atoms, 7×7×7 k-mesh): 37 s on 16 vCPUs (AMD EPYC)."]}}